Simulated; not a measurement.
{"formula": "AgHg2GaTe4", "space_group": "I-42m", "property": "electric field gradients and quadrupole couplings", "method": {"name": "r²SCAN+rVV10", "program": "dft", "known_error": "These runs use's own PAW data, which differ from the ground state's."}, "notes": ["The gradients are for atoms at rest. Vzz is the tensor's principal value of largest size. A coupling is the size of eQVzz/h, for the isotope's tabulated quadrupole moment Q (Stone, IAEA, INDC(NDS)-0833, 2021).", "Spin–orbit coupling is left out, which can move the gradients at and beside Hg and Te. In our tests it moved some heavy elements' by next to nothing, and Bi's in Bi₂Se₃ by over half.", "We haven't compared a gradient at Hg with measurement, so the known error doesn't cover it.", "The remaining notes are on the crystal's structure and ground state.", "r²SCAN+rVV10 puts Cu's and Ag's filled d levels too high, so such a compound's gap is typically 0.6 to 1.1 eV too narrow, and can close.", "With spin–orbit coupling a gap in r²SCAN+rVV10 is usually too narrow, so it needn't be nearer the real one than the gap without."], "caution": "Some of these results are doubtful; see the notes after them.", "values": {"sites": {"Ag": {"Vzz_1e21_V_per_m2": 3.59, "asymmetry": 0.0}, "Hg": {"Vzz_1e21_V_per_m2": -1.97, "asymmetry": 0.0, "Vzz_axis": "along c", "isotope": "201Hg", "quadrupole_coupling_size_MHz": 18.4, "highest_NQR_line_MHz": 9.21}, "Ga": {"Vzz_1e21_V_per_m2": 0.39, "asymmetry": 0.0, "isotope": "69Ga", "quadrupole_coupling_size_MHz": 1.6, "highest_NQR_line_MHz": 0.802}, "Te": {"Vzz_1e21_V_per_m2": -19.8, "asymmetry": 0.83}}}, "structure": {"cell": {"a": 6.421, "c": 12.569}, "sites": [["Ag", "2a", 0, 0, 0], ["Hg", "4d", 0, 0.5, 0.25], ["Ga", "2b", 0, 0, 0.5], ["Te", "8i", 0.2406, 0.2406, 0.383]], "relaxed_in": "r²SCAN+rVV10", "starting_structure": "a calculated one, made by putting other elements into a structure from the Materials Project or the Crystallography Open Database and relaxing it with the learned potential PET-OMat"}, "ground_state": {"method": "r²SCAN+rVV10", "program": "dft", "energy_above_hull_meV_per_atom": 3, "magnetic_order": "none"}, "notes_on_the_results": {"notes": ["Where the asymmetry is near 1, Vzz's sign and axis say little."]}, "run_times": {"this_property": ["r²SCAN+rVV10 single point with electric field gradients (8 atoms, 147 k-points): 25 s on 4 vCPUs (Intel Xeon)."]}}